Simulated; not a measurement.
{"formula": "Zr12Zn3In", "space_group": "P4/mmm", "property": "relaxed structure and formation energy", "method": {"name": "r²SCAN", "program": "dft", "known_error": "On alloys and other crystals with few anions or none in our tests, it missed measured formation enthalpies by 0.05 eV per atom and volumes by 1.5% on average. Its competing phases and elements may have used any of our builds. Put on one zero, their energies agreed within 0.13 meV per atom in nine of ten, but about one magnetic run in fifty ended in another state."}, "notes": ["A learned potential took the relaxation's first steps, and DFT finished it. No distortion of lower symmetry was looked for, except any that an order of spins or orbitals brings, so the crystal may be unstable against one.", "The hull is built from a list of measured and predicted phases of these elements, in the same method. Most of those were relaxed by a learned potential and then loosely by DFT, which in a few left the potential's cell as it was.", "In our tests the cohesive energies of 22 transition metals missed by 0.4 eV per atom on average, and a compound carries its elements' errors in proportion.", "The states at the Fermi level are averaged over about 0.1 eV.", "A label such as Zr1 counts that element's sites, in the structure's order.", "The formation energy is relative to ω-Zr (lower in r²SCAN than its usual form), hcp Zn and tetragonal In.", "Our list of phases has no other structure of this formula, so none was compared."], "values": {"formation_energy_eV_per_atom": -0.167, "energy_above_hull_meV_per_atom": 28, "cohesive_energy_eV_per_atom": 4.86, "band_gap_eV": 0.0, "states_at_fermi_level_per_eV_per_atom": 0.81, "unenhanced_sommerfeld_coefficient_mJ_per_K2_per_mol_of_atoms": 1.91, "density_g_per_cm3": 6.97, "volume_Å3_per_atom": 20.93, "magnetic_order": "none", "dimensions_of_bonding": 3, "is_polar": false, "nearest_neighbours_Å": {"Zr–Zn": 3.07, "Zr–Zr": 3.07, "Zr–In": 3.09}, "neighbours": {"Zr1 and Zr3": "8 Zr at 3.07 Å and 4 Zn at 3.09 Å [cuboctahedron]", "Zr2": "4 In at 3.09 Å and 8 Zr at 3.16 Å [cuboctahedron]", "Zr4": "4 Zn at 3.07 Å and 8 Zr (4 at 3.07 and 4 at 3.09 Å) [cuboctahedron]", "Zr5": "8 Zr (2 at 3.07, 4 at 3.09 and 2 at 3.16 Å), 2 Zn at 3.07 Å and 2 In at 3.16 Å [cuboctahedron]", "Zn1 and Zn2": "12 Zr at 3.07 to 3.09 Å [cuboctahedron]", "In": "12 Zr (4 at 3.09 and 8 at 3.16 Å) [cuboctahedron]"}, "lowest_mixture_of_other_formulas": [{"formula": "ZrZn", "space_group": "Pm-3m", "share_of_atoms": 0.375, "formation_energy_eV_per_atom": -0.322, "structure_is_from": "the Materials Project"}, {"formula": "Zr", "share_of_atoms": 0.375}, {"formula": "Zr3In", "space_group": "Pm-3m", "share_of_atoms": 0.25, "formation_energy_eV_per_atom": -0.298, "structure_is_from": "the Materials Project"}], "energy_above_that_mixture_meV_per_atom": 28}, "structure": {"cell": {"a": 4.377, "c": 17.48}, "sites": [["Zr", "1a", 0, 0, 0], ["Zr", "1b", 0, 0, 0.5], ["Zr", "2g", 0, 0, 0.2463], ["Zr", "4i", 0, 0.5, 0.1234], ["Zr", "4i", 0, 0.5, 0.3697], ["Zn", "1c", 0.5, 0.5, 0], ["Zn", "2h", 0.5, 0.5, 0.2463], ["In", "1d", 0.5, 0.5, 0.5]], "relaxed_in": "r²SCAN", "before_relaxation": {"source": "a calculated one from the Alexandria database", "space_group": "P4/mmm", "cell": {"a": 4.391, "c": 17.536}, "sites": [["Zr", "1a", 0, 0, 0], ["Zr", "1b", 0, 0, 0.5], ["Zr", "2g", 0, 0, 0.2464], ["Zr", "4i", 0, 0.5, 0.1235], ["Zr", "4i", 0, 0.5, 0.37], ["Zn", "1c", 0.5, 0.5, 0], ["Zn", "2h", 0.5, 0.5, 0.2465], ["In", "1d", 0.5, 0.5, 0.5]]}}, "notes_on_the_results": {"notes": ["The relaxed crystal is itself among the listed phases, one from Alexandria.", "No lower state came from starting with parallel or opposed spins."]}, "run_times": {"relaxation_and_ground_state": ["The learned potential PET-MAD, first guess at the structure, which DFT may not use (16 atoms): 9 s on 4 vCPUs (Intel Xeon).", "r²SCAN single point, 12 runs (16 atoms): from 14 s (98 k-points, light settings) to 56 s (32 k-points, spin-polarised) on 4 vCPUs (AMD EPYC), summing to 6.2 min.", "r²SCAN single point, 2 runs (16 atoms): 20 s (676 k-points) and 22 s (98 k-points, spin-polarised, light settings) on 16 vCPUs (AMD EPYC).", "r²SCAN relaxation (16 atoms, 144 k-points, 4 steps): 16 s on 16 vCPUs (AMD EPYC).", "r²SCAN single point with band energies (16 atoms, 243 k-points, bands at 100 k-points): 16 s on 16 vCPUs (AMD EPYC).", "Together these used 45 vCPU-minutes."]}}